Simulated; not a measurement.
{"formula": "BaSrMgSbP", "space_group": "Cmc2_1", "property": "band gap under pressure", "method": {"name": "r²SCAN+rVV10, from cells of slightly less and more volume with the shape and atoms relaxed, at 0 K", "program": "dft", "known_error": "In our tests of r²SCAN on nine mostly stiff crystals without moments, the gap's dE/d ln V was on average 1.0 eV from the measured one and its dE/dP 7 meV per GPa, though a soft crystal's error per GPa can be many times that."}, "notes": ["The slopes leave out spin–orbit coupling, which can change them.", "The remaining notes are on the crystal's structure and ground state.", "Without spin–orbit coupling, a narrow gap in r²SCAN+rVV10 of a compound of Sb, Te, Hg or Tl can be too wide as well as too narrow."], "caution": "Some of these results are doubtful; see the notes after them.", "structure": {"cell": {"a": 4.579, "b": 17.342, "c": 8.055}, "sites": [["Ba", "4a", 0, 0.2185, 0], ["Sr", "4a", 0, 0.0365, 0.3668], ["Mg", "4a", 0, 0.4062, 0.2059], ["Sb", "4a", 0, 0.4329, 0.572], ["P", "4a", 0, 0.1592, 0.6277]], "relaxed_in": "r²SCAN+rVV10", "starting_structure": "a calculated one from the Open Quantum Materials Database"}, "values": {"gap_slope_with_pressure_meV_per_GPa": -28.8, "gap_slope_with_log_volume_eV": 1.14, "least_direct_gap_slope_with_log_volume_eV": 0.82, "hydrostatic_bulk_modulus_GPa": 39.4}, "ground_state": {"method": "r²SCAN+rVV10", "program": "dft", "energy_above_hull_meV_per_atom": 19, "band_gap_eV": 0.92, "band_gap_with_spin_orbit_eV": 0.87, "magnetic_order": "none"}, "notes_on_the_results": {"notes": ["With 2% less and more volume (steps of 0.02 in ln V), and the shape and atoms relaxed, the pressure changes by +0.82 and −0.76 GPa, which is a bulk modulus of 39.4 GPa. Each 1% of volume changes a by 0.20%, b by 0.40% and c by 0.39%.", "The r²SCAN+rVV10 gap changes by −23 meV when squeezed and by +22 meV when stretched, so dE/d ln V is 1.14 eV and dE/dP is −28.8 meV per GPa.", "The least direct gap changes by −17 meV when squeezed and by +15 meV when stretched, so its dE/d ln V is 0.82 eV and its dE/dP is −20.8 meV per GPa.", "A slope of under 1 eV in the volume is within the method's error, so even its sign is unsure."]}, "run_times": {"this_property": ["r²SCAN+rVV10 relaxation in a fixed cell, 6 runs (10 atoms, 144 k-points): from 21 s (3 steps) to 37 s (4 steps) on 16 vCPUs, summing to 2.6 min.", "r²SCAN+rVV10 single point with band energies, 2 runs (10 atoms, 80 k-points, bands at 30 k-points): 30 to 34 s each on 4 vCPUs (AMD EPYC).", "r²SCAN+rVV10 single point with band energies (10 atoms, 80 k-points, bands at 30 k-points): 13 s on 16 vCPUs (AMD EPYC).", "Together these used 49 vCPU-minutes."]}}